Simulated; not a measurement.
{"formula": "MgHf2Au6", "space_group": "C2/m", "property": "relaxed structure and formation energy", "method": {"name": "r²SCAN", "program": "our DFT code", "known_error": "On alloys and other crystals with few anions or none in our tests, it missed measured formation enthalpies by 0.05 eV per atom and volumes by 1.5% on average. Its competing phases and elements may have used any of our builds. Put on one zero, their energies agreed within 0.13 meV per atom in nine of ten, but about one magnetic run in fifty ended in another state."}, "notes": ["A learned potential took the relaxation's first steps, and DFT finished it. No distortion of lower symmetry was looked for, except any that an order of spins or orbitals brings, so the crystal may be unstable against one.", "The values with spin–orbit coupling rest on a further run, with no atom moved. All the others leave it out. In our tests on six compounds, our DFT code and VASP differed by 0.01 eV per atom on average in the coupling's effect on the formation energy.", "The hull is built from a list of measured and predicted phases of these elements, in the same method. Most of those were relaxed by a learned potential and then loosely by DFT, which in a few left the potential's cell as it was.", "In our tests the cohesive energies of 22 transition metals missed by 0.4 eV per atom on average, and a compound carries its elements' errors in proportion.", "The states at the Fermi level are averaged over about 0.1 eV.", "A label such as Au1 counts that element's sites, in the structure's order.", "The formation energy is relative to hcp Mg, hcp Hf and fcc Au.", "Our list of phases has no other structure of this formula, so none was compared."], "structure": {"cell": {"a": 4.962, "b": 15.212, "c": 4.981, "beta": 119.37}, "sites": [["Mg", "2a", 0, 0, 0], ["Hf", "4h", 0, 0.163, 0.5], ["Au", "4i", 0.3282, 0, 0.6703], ["Au", "8j", 0.1672, 0.3332, 0.8312]], "relaxed_in": "r²SCAN", "before_relaxation": {"source": "a calculated one from the Alexandria database", "space_group": "C2/m", "cell": {"a": 5.003, "b": 15.292, "c": 5.023, "beta": 119.36}, "sites": [["Mg", "2a", 0, 0, 0], ["Hf", "4h", 0, 0.1631, 0.5], ["Au", "4i", 0.3271, 0, 0.6711], ["Au", "8j", 0.167, 0.3328, 0.8306]]}}, "values": {"formation_energy_eV_per_atom": -0.569, "energy_above_hull_meV_per_atom": 16, "cohesive_energy_eV_per_atom": 4.45, "band_gap_eV": 0.0, "states_at_fermi_level_per_eV_per_atom": 0.31, "unenhanced_sommerfeld_coefficient_mJ_per_K2_per_mol_of_atoms": 0.73, "density_g_per_cm3": 15.85, "volume_Å3_per_atom": 18.2, "magnetic_order": "none", "formation_energy_with_spin_orbit_eV_per_atom": -0.595, "band_gap_with_spin_orbit_eV": 0.0, "states_at_fermi_level_with_spin_orbit_per_eV_per_atom": 0.33, "dimensions_of_bonding": 3, "is_polar": false, "nearest_neighbours_Å": {"Mg–Au": 2.82, "Hf–Au": 2.85}, "neighbours": {"Mg": "10 Au at 2.82 to 2.92 Å", "Hf": "10 Au at 2.85 to 2.96 Å, 2 Mg at 3.51 Å and 2 Hf at 3.63 Å", "Au1": "3 Mg (1 at 2.82, 1 at 2.90 and 1 at 2.91 Å), 5 Au at 2.84 to 2.94 Å and 2 Hf at 2.86 Å", "Au2": "4 Hf at 2.85 to 2.96 Å, 5 Au (3 at 2.88, 1 at 2.92 and 1 at 2.93 Å) and 1 Mg at 2.92 Å"}, "lowest_mixture_of_other_formulas": [{"formula": "MgHfAu4", "space_group": "C2/m", "share_of_atoms": 0.667, "formation_energy_eV_per_atom": -0.58, "structure_is_from": "Alexandria"}, {"formula": "HfAu2", "space_group": "I4/mmm", "share_of_atoms": 0.333, "formation_energy_eV_per_atom": -0.596, "structure_is_from": "the Materials Project"}], "energy_above_that_mixture_meV_per_atom": 16}, "notes_on_the_results": {"notes": ["No lower state came from starting with parallel or opposed spins."]}, "run_times": {"relaxation_and_ground_state": ["The learned potential PET-MAD, first guess at the structure, which DFT may not use (9 atoms): 12 s on 4 vCPUs (AMD EPYC).", "Our DFT code, r²SCAN single point, 6 runs (9 atoms): from 15 s (60 k-points, spin-polarised) to 35 s (192 k-points, spin-polarised, light settings) on 4 vCPUs (AMD EPYC), summing to 2.4 min.", "Our DFT code, r²SCAN single point, 5 runs: from 15 s (9 atoms, 600 k-points) to 27 s (18 atoms, 96 k-points, spin-polarised, light settings) on 16 vCPUs (AMD EPYC), summing to 1.8 min.", "Our DFT code, r²SCAN relaxation (9 atoms, 256 k-points, 5 steps): 17 s on 16 vCPUs (AMD EPYC).", "Our DFT code, r²SCAN single point with band energies (9 atoms, 320 k-points, bands at 473 k-points): 21 s on 16 vCPUs (AMD EPYC).", "Our DFT code, r²SCAN single point with density of states (9 atoms, 120 k-points, 960-point k-mesh for the density of states): 16 s on 16 vCPUs (AMD EPYC).", "Our DFT code, r²SCAN+SOC single point with density of states (9 atoms, 120 k-points, 960-point k-mesh for the density of states): 56 s on 16 vCPUs (AMD EPYC).", "Together these used 68 vCPU-minutes."]}}